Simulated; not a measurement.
{"formula": "Rb2TlLaBr6", "space_group": "P2_1/c", "property": "relaxed structure and formation energy", "method": {"name": "r²SCAN+rVV10", "program": "our DFT code"}, "notes": ["A learned potential took the relaxation's first steps, and DFT finished it. No distortion of lower symmetry was looked for, except any that an order of spins or orbitals brings, so the crystal may be unstable against one.", "The values with spin–orbit coupling rest on a further run, with no atom moved. All the others leave it out. In our tests on six compounds, our DFT code and VASP differed by 0.01 eV per atom on average in the coupling's effect on the formation energy.", "The hull is built from a list of measured and predicted phases of these elements, in the same method. Most of those were relaxed by a learned potential and then loosely by DFT, which in a few left the potential's cell as it was.", "Without spin–orbit coupling, which lowers free atoms of Tl, Pb, Bi and Po, the cohesive energy is too high.", "A label such as Br1 counts that element's sites, in the structure's order.", "Our list of phases has no other structure of this formula, so none was compared.", "Without spin–orbit coupling, the gap in r²SCAN+rVV10 of a halide of Tl or Pb is typically about 10% too narrow.", "With spin–orbit coupling a gap in r²SCAN+rVV10 is usually too narrow, so it needn't be nearer the real one than the gap without."], "values": {"formation_energy_eV_per_atom": -1.892, "energy_above_hull_meV_per_atom": 55, "cohesive_energy_eV_per_atom": 3.61, "band_gap_eV": 3.96, "gap_is_direct": false, "least_direct_gap_eV": 3.98, "density_g_per_cm3": 4.3, "volume_Å3_per_atom": 38.35, "magnetic_order": "none", "formation_energy_with_spin_orbit_eV_per_atom": -1.873, "band_gap_with_spin_orbit_eV": 3.78, "least_direct_gap_with_spin_orbit_eV": 3.81, "dimensions_of_bonding": 3, "is_polar": false, "nearest_neighbours_Å": {"La–Br": 2.93, "Tl–Br": 3.23, "Rb–Br": 3.38}, "neighbours": {"Rb": "8 Br at 3.38 to 4.22 Å [1 more Br at 4.81 Å]", "Tl": "6 Br (2 at 3.23, 2 at 3.26 and 2 at 3.28 Å) [TlBr₆ octahedron, angles 83 to 97°]", "La": "6 Br (2 at 2.93, 2 at 2.94 and 2 at 2.95 Å) [LaBr₆ octahedron]", "Br1": "1 La at 2.94 Å, 1 Tl at 3.26 Å and 3 Rb (1 at 3.42, 1 at 3.61 and 1 at 3.80 Å)", "Br2": "1 La at 2.95 Å, 1 Tl at 3.28 Å and 3 Rb (1 at 3.45, 1 at 3.59 and 1 at 4.22 Å)", "Br3": "1 La at 2.93 Å, 1 Tl at 3.23 Å and 2 Rb at 3.38 and 3.40 Å"}, "lowest_mixture_of_other_formulas": [{"formula": "Rb2LaBr5", "space_group": "Pnma", "share_of_atoms": 0.8, "formation_energy_eV_per_atom": -2.195, "structure_is_from": "the Materials Project"}, {"formula": "TlBr", "space_group": "Pm-3m", "share_of_atoms": 0.2, "formation_energy_eV_per_atom": -0.954, "structure_is_from": "the Materials Project"}], "energy_above_that_mixture_meV_per_atom": 55}, "structure": {"cell": {"a": 7.766, "b": 8.714, "c": 13.325, "beta": 121.74}, "sites": [["Rb", "4e", 0.2019, 0.0947, 0.746], ["Tl", "2a", 0, 0, 0], ["La", "2d", 0.5, 0, 0.5], ["Br", "4e", 0.134, 0.1705, 0.446], ["Br", "4e", 0.2717, 0.7096, 0.4299], ["Br", "4e", 0.3986, 0.0526, 0.2579]], "relaxed_in": "r²SCAN+rVV10", "before_relaxation": {"source": "a calculated one from the Alexandria database", "space_group": "P2_1/c", "cell": {"a": 8.165, "b": 8.719, "c": 14.184, "beta": 123.94}, "sites": [["Rb", "4e", 0.2156, 0.0784, 0.746], ["Tl", "2a", 0, 0, 0], ["La", "2d", 0.5, 0, 0.5], ["Br", "4e", 0.1511, 0.1817, 0.4429], ["Br", "4e", 0.2582, 0.7171, 0.4311], ["Br", "4e", 0.3902, 0.0476, 0.2654]]}}, "notes_on_the_results": {"notes": ["Through its 6 Br, Tl shares corners with 6 La. Through its 6 Br, La shares corners with 6 Tl. That count leaves out Rb.", "The formation energy is relative to bcc Rb, hcp Tl, double hcp La and solid Br₂.", "No moments survive from a start with parallel spins.", "The band gap is indirect, from the zone-boundary point k = (0, 0.5, 0.5) to the zone-boundary point k = (0.5, 0.5, −0.5). The least direct gap lies at the zone-boundary point k = (0, 0.5, 0.5). Here k is in the reciprocal axes of the conventional cell."], "on_the_method": {"known_error": "On compounds with a large volume per atom in our tests, it missed measured formation enthalpies by 0.06 eV per atom and volumes by 1.7% on average. Its competing phases and elements may have used any of our builds. Put on one zero, their energies agreed within 0.13 meV per atom in nine of ten, but about one magnetic run in fifty ended in another state."}}, "run_times": {"relaxation_and_ground_state": ["The learned potential PET-MAD, first guess at the structure, which DFT may not use (20 atoms): 13 s on 4 vCPUs (AMD EPYC).", "Our DFT code, r²SCAN+rVV10 single point (20 atoms, 12 k-points, spin-polarised): 7 s on 16 vCPUs (Intel Xeon).", "Our DFT code, r²SCAN+rVV10 single point (20 atoms, 12 k-points): 18 s on 4 vCPUs (Intel Xeon).", "Our DFT code, r²SCAN+rVV10 relaxation, 2 runs (20 atoms): 13 s (12 k-points, 6 steps) and 23 s (60 k-points, 2 steps) on 16 vCPUs.", "Our DFT code, r²SCAN+rVV10 single point with band energies, 3 runs (20 atoms, 12 k-points): from 5 s (bands at 10 k-points) to 47 s (bands at 50 k-points) on 16 vCPUs, summing to 99 s.", "Our DFT code, r²SCAN+rVV10+SOC single point with band energies, 2 runs (20 atoms, 12 k-points): 26 s (with a search for the band edges over many further k-points) and 30 s (bands at 13 k-points) on 16 vCPUs (Intel Xeon).", "Together these used 55 vCPU-minutes."]}}